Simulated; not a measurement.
{"material": "amorphous SiO₂/largely crystalline HfO₂ with an oxide layer of 75% U and 25% Be", "family": "dipole layers between amorphous silica and largely crystalline hafnia", "design": {"dopant": "Be", "codopant": "U", "share": 75}, "added_cations_1e14_per_cm2": {"Be": 1.81, "U": 5.44}, "method": "Learned potentials made this structure. NEP89 quenched the two films, and PET-MAD relaxed them, and then, with every mass set to 25 u, melted the middle of the stack at 5000 K, held it at 3200 K for 4.5 ps, cooled it to 1400 K in 9 ps and then to 100 K, and relaxed it. r²SCAN at 500 eV (PAW, Γ point, dipole correction) then relaxed it for up to 12 steps, towards 0.12 eV/Å. Atoms tagged 0 stayed where the potentials put them, and those tagged 2 moved as one body. The undoped stacks' and crystalline oxides' values were calculated beforehand in the DFT code, with the same PAW files. A threshold shift is the vacuum step of a blank, which is the same stack with a layer of HfO₂, less this stack's.", "check_against_measurements": "This method missed its check: for six elements, differences between mean shifts were 0.32 V off, where 0.25 was allowed and predicting no change gives 0.44. That supports a large change's direction, and not its size. The other quantities are unchecked. No measured shift was compared for Be. No measured shift was compared for U.", "limits": "There is no silicon channel, gate metal or fixed charge, and the layer was put at the interface by hand. The potentials have no explicit long-range electrostatics. PET-MAD's energies favour large dipoles more than r²SCAN's do, so it probably exaggerates differences between layers. The slab's free faces can set its gap. The melt's height is fixed by an assumed volume for each oxide, which the added thickness mostly repeats.", "note": "This is one small glass. Its step scatters from glass to glass by 0.6 to 1.2 V, depending on the layer, so only the mean of many is a prediction. A state's shares are as the DFT code divides it among the atoms, and another division would give other shares.", "zero_of_the_shifts": "The blank only adds HfO₂ to HfO₂, which should shift nothing, yet its vacuum step lies 0.26 ± 0.05 V from that of the stack with no layer, for an unknown cause. So the zero of these shifts is unsure by about that much, and those from the blank were mostly more negative than the measured ones. This layer's mean shift is negative from the blank and positive from the stack with no layer, so the calculation doesn't show which way it moves a threshold.", "threshold_shift_of_all_cells_V": {"mean": -0.044, "standard_error": 0.062, "cells": 123, "mean_from_the_stack_with_no_layer": 0.228}, "r2SCAN": {"vacuum_step_hafnia_less_silica_eV": -0.671, "slab_gap_eV": 0.94, "highest_filled_state_shares": {"O": 0.95, "Si": 0.0, "Hf": 0.05, "U": 0.0, "Be": 0.0}, "lowest_empty_state_shares": {"O": 0.1, "Si": 0.0, "Hf": 0.0, "U": 0.9, "Be": 0.0}, "threshold_shift_V": -0.791, "largest_force_left_eV_per_angstrom": 0.996, "dopants": {"Be": {"effective_coordination_number": 3.15, "oxygen_bond_angstrom": 1.566, "share_of_its_oxygens_on_Si": 0.57, "share_of_its_oxygens_on_Hf": 0.0}, "U": {"effective_coordination_number": 4.52, "oxygen_bond_angstrom": 2.012, "share_of_its_oxygens_on_Si": 0.19, "share_of_its_oxygens_on_Hf": 0.58}}, "Si_O_Si_bridges": 38, "oxygens_on_one_Si": 20, "O_O_bonds": 0}, "structure_from_the_learned_potentials": {"cell_angstrom": [10.5, 10.5, 30.0], "elements": "O Si O O O O O O O O O O O Si Si Si O O Si Si O O O O Si Si O Si Si O Si O Si O O O O Si O Si Si O O O Si O O O O O Si O O O O O O O Si O Si O Si O O Si Si Si Si O O O Hf O O Hf Hf O O O O O O O O O O O O Hf O O O Hf O Hf O O O O O O Hf O Hf O O Hf Hf Hf O O Hf O O O Hf Hf O O O O Hf O Hf Hf O Hf O Hf O Hf O O Hf Hf O O O Hf O O O Hf O O O O U O O U O O U U O O O O O Be Be O U O O O O O U O", "tags": "0110011100010000110011011111000110010011100000101001011000011110001100111112112222211121222111121121222111221121222211221121212211222112221112121111111111111111111111111111", "positions_angstrom": [[9.02, 7.674, 6.192], [6.444, 9.203, 12.043], [3.402, 6.801, 10.727], [6.569, 7.898, 8.802], [5.704, 0.952, 7.844], [7.478, 9.567, 13.282], [5.272, 8.186, 12.463], [2.474, 1.271, 10.37], [7.184, 9.766, 6.254], [5.627, 4.313, 5.626], [6.888, 3.154, 7.511], [3.573, 7.339, 14.277], [9.786, 10.264, 6.152], [10.114, 6.482, 6.53], [3.222, 9.884, 6.472], [6.782, 3.162, 5.882], [9.45, 7.942, 12.797], [0.37, 9.048, 21.089], [4.653, 4.762, 6.892], [9.652, 3.538, 6.167], [5.797, 5.943, 10.509], [1.723, 4.839, 9.956], [3.261, 10.345, 8.024], [5.865, 2.389, 9.932], [3.892, 8.585, 13.287], [2.086, 6.444, 9.964], [0.911, 7.251, 10.883], [9.169, 7.195, 17.871], [9.175, 4.836, 8.789], [6.327, 1.685, 5.392], [5.993, 0.391, 6.32], [7.394, 0.257, 9.684], [1.43, 8.78, 11.215], [0.166, 2.249, 6.025], [3.303, 5.57, 6.467], [4.31, 5.042, 15.367], [5.41, 5.811, 7.858], [2.508, 6.942, 6.884], [0.375, 9.832, 11.911], [8.382, 4.577, 15.188], [7.534, 9.12, 9.393], [2.224, 7.022, 8.477], [3.272, 8.268, 6.392], [9.987, 6.098, 8.122], [8.67, 9.215, 6.683], [1.891, 0.118, 5.851], [7.503, 8.618, 10.955], [4.352, 3.371, 7.728], [8.673, 3.584, 13.836], [10.084, 5.055, 5.72], [0.534, 0.724, 6.554], [9.671, 4.662, 10.323], [1.067, 7.062, 6.173], [2.637, 8.849, 12.294], [7.915, 9.775, 16.03], [8.748, 9.251, 8.304], [8.274, 3.358, 5.311], [9.363, 3.619, 7.75], [5.638, 2.512, 8.317], [5.764, 0.114, 11.581], [8.373, 2.071, 13.36], [5.851, 8.098, 15.789], [0.598, 4.15, 10.904], [4.597, 10.316, 5.752], [0.81, 0.624, 8.184], [6.348, 6.304, 9.058], [6.654, 1.224, 10.776], [7.798, 0.917, 16.196], [2.168, 0.381, 9.074], [7.698, 5.417, 9.053], [7.566, 1.959, 11.933], [0.822, 4.715, 12.417], [3.165, 0.66, 15.236], [2.527, 8.474, 18.822], [9.246, 0.924, 19.552], [2.048, 0.796, 24.257], [2.063, 9.835, 20.215], [1.65, 0.52, 16.667], [3.797, 7.195, 24.688], [3.797, 10.002, 24.629], [7.296, 10.004, 24.637], [7.299, 1.945, 24.687], [3.798, 4.752, 24.634], [8.802, 3.563, 19.025], [3.989, 0.205, 19.897], [3.312, 9.171, 16.276], [9.037, 4.799, 22.681], [9.663, 5.803, 18.583], [9.046, 7.52, 22.873], [9.046, 0.798, 24.259], [5.546, 10.047, 22.675], [8.83, 8.289, 18.985], [1.605, 1.282, 19.694], [0.746, 5.164, 17.272], [7.212, 3.371, 21.125], [2.048, 6.047, 24.261], [5.495, 8.599, 18.523], [5.162, 5.771, 17.609], [9.036, 10.048, 22.675], [6.966, 4.136, 15.893], [7.295, 4.755, 24.642], [5.546, 4.799, 22.68], [5.548, 0.797, 24.26], [0.951, 6.516, 14.238], [9.131, 9.595, 20.364], [0.86, 3.22, 17.977], [3.797, 1.943, 24.687], [0.298, 3.383, 23.161], [9.97, 6.107, 13.137], [2.074, 3.211, 19.708], [2.045, 4.794, 22.678], [3.555, 3.83, 20.958], [3.799, 8.632, 23.158], [2.048, 2.268, 22.869], [5.548, 7.52, 22.875], [2.045, 10.043, 22.674], [1.228, 1.173, 12.048], [9.413, 5.16, 20.555], [0.295, 10.002, 24.626], [0.298, 7.195, 24.687], [3.54, 8.62, 21.148], [5.964, 3.67, 18.928], [0.298, 8.632, 23.157], [0.418, 3.632, 20.952], [7.297, 3.388, 23.164], [0.283, 1.271, 17.956], [7.299, 7.196, 24.689], [3.798, 3.384, 23.161], [7.498, 5.899, 20.51], [1.496, 8.848, 17.189], [0.299, 1.943, 24.686], [9.046, 6.049, 24.264], [5.55, 2.27, 22.875], [4.424, 2.088, 15.692], [2.363, 5.978, 20.905], [5.548, 6.048, 24.265], [9.048, 2.272, 22.873], [0.296, 4.753, 24.632], [3.579, 3.357, 17.935], [5.78, 4.994, 20.529], [0.38, 2.592, 11.044], [2.047, 7.517, 22.871], [0.087, 7.372, 17.035], [7.297, 8.637, 23.161], [3.891, 5.179, 12.585], [0.361, 9.394, 14.976], [7.968, 7.163, 16.839], [1.77, 4.405, 15.508], [4.317, 7.304, 16.585], [7.284, 8.843, 21.041], [9.747, 1.19, 13.215], [9.329, 9.552, 13.972], [4.316, 6.321, 20.504], [4.179, 9.987, 14.006], [7.543, 2.246, 19.346], [2.683, 5.195, 14.043], [0.43, 9.815, 18.611], [2.494, 6.633, 16.858], [9.659, 4.581, 16.16], [2.189, 1.499, 13.701], [1.87, 5.235, 19.138], [4.551, 6.047, 11.283], [7.269, 8.382, 16.338], [1.792, 9.427, 9.806], [5.118, 3.704, 16.849], [6.602, 0.733, 19.997], [9.274, 1.37, 16.677], [6.758, 1.563, 17.244], [7.591, 1.38, 14.624], [0.364, 6.388, 21.041], [5.364, 9.37, 20.252], [8.426, 5.959, 14.334]]}, "structure_after_r2SCAN": {"cell_angstrom": [10.5, 10.5, 30.0], "elements": "O Si O O O O O O O O O O O Si Si Si O O Si Si O O O O Si Si O Si Si O Si O Si O O O O Si O Si Si O O O Si O O O O O Si O O O O O O O Si O Si O Si O O Si Si Si Si O O O Hf O O Hf Hf O O O O O O O O O O O O Hf O O O Hf O Hf O O O O O O Hf O Hf O O Hf Hf Hf O O Hf O O O Hf Hf O O O O Hf O Hf Hf O Hf O Hf O Hf O O Hf Hf O O O Hf O O O Hf O O O O U O O U O O U U O O O O O Be Be O U O O O O O U O", "tags": "0110011100010000110011011111000110010011100000101001011000011110001100111112112222211121222111121121222111221121222211221121212211222112221112121111111111111111111111111111", "positions_angstrom": [[9.02, 7.674, 6.192], [6.642, 9.213, 12.042], [3.178, 6.096, 10.91], [6.569, 7.898, 8.802], [5.704, 0.952, 7.844], [7.65, 9.468, 13.316], [5.46, 8.187, 12.349], [2.53, 1.199, 10.393], [7.184, 9.766, 6.254], [5.627, 4.313, 5.626], [6.888, 3.154, 7.511], [3.64, 7.357, 13.992], [9.786, 10.264, 6.152], [10.114, 6.482, 6.53], [3.222, 9.884, 6.472], [6.782, 3.162, 5.882], [9.643, 7.992, 12.754], [0.712, 9.342, 20.635], [4.653, 4.762, 6.892], [9.652, 3.538, 6.167], [5.76, 5.966, 10.482], [1.512, 4.678, 9.556], [3.261, 10.345, 8.024], [5.842, 2.389, 9.93], [4.014, 8.586, 12.998], [2.007, 6.221, 9.851], [0.894, 7.164, 10.76], [9.304, 7.402, 17.392], [9.175, 4.836, 8.789], [6.327, 1.685, 5.392], [5.993, 0.391, 6.32], [7.35, 0.25, 9.592], [1.495, 8.714, 11.051], [0.166, 2.249, 6.025], [3.303, 5.57, 6.467], [4.408, 5.222, 15.221], [5.41, 5.811, 7.858], [2.508, 6.942, 6.884], [0.585, 9.761, 11.905], [8.591, 4.619, 14.8], [7.544, 9.123, 9.364], [2.224, 7.022, 8.477], [3.272, 8.268, 6.392], [9.987, 6.098, 8.122], [8.67, 9.215, 6.683], [1.891, 0.118, 5.851], [7.679, 8.658, 10.922], [4.352, 3.371, 7.728], [8.931, 3.456, 13.658], [10.084, 5.055, 5.72], [0.534, 0.724, 6.554], [9.647, 4.669, 10.366], [1.067, 7.062, 6.173], [2.89, 8.616, 11.84], [7.973, 9.888, 15.939], [8.748, 9.251, 8.304], [8.274, 3.358, 5.311], [9.363, 3.619, 7.75], [5.638, 2.512, 8.317], [5.94, 0.133, 11.646], [8.472, 2.01, 13.182], [5.935, 8.074, 15.369], [0.591, 3.948, 10.69], [4.597, 10.316, 5.752], [0.81, 0.624, 8.184], [6.348, 6.304, 9.058], [6.705, 1.234, 10.716], [7.947, 1.025, 15.949], [2.168, 0.381, 9.074], [7.698, 5.417, 9.053], [7.723, 2.003, 11.739], [1.01, 4.526, 12.144], [3.318, 0.764, 15.017], [2.388, 8.323, 18.783], [9.437, 1.177, 19.117], [2.357, 1.231, 23.741], [2.361, 10.18, 19.851], [1.844, 0.66, 16.403], [4.106, 7.63, 24.173], [4.106, 10.437, 24.114], [7.605, 10.439, 24.121], [7.608, 2.38, 24.172], [4.106, 5.188, 24.119], [9.11, 3.756, 18.436], [4.288, 0.247, 18.796], [3.508, 9.281, 16.134], [9.346, 5.234, 22.165], [9.941, 6.07, 18.104], [9.355, 7.955, 22.358], [9.356, 1.233, 23.744], [5.855, 10.482, 22.16], [9.088, 8.521, 18.512], [1.903, 1.564, 19.325], [0.969, 5.297, 16.888], [7.719, 3.855, 20.593], [2.357, 6.482, 23.746], [6.046, 8.841, 17.835], [5.285, 5.926, 17.503], [9.345, 10.483, 22.16], [7.154, 4.27, 15.52], [7.604, 5.19, 24.127], [5.855, 5.234, 22.164], [5.858, 1.232, 23.745], [1.124, 6.464, 13.731], [9.488, 9.82, 19.852], [1.185, 3.428, 17.588], [4.106, 2.378, 24.171], [0.607, 3.818, 22.646], [10.13, 6.087, 12.565], [2.327, 3.542, 19.464], [2.354, 5.23, 22.163], [4.026, 4.01, 20.456], [4.108, 9.068, 22.643], [2.357, 2.703, 22.354], [5.856, 7.955, 22.36], [2.354, 10.478, 22.158], [1.228, 1.158, 12.013], [9.434, 5.412, 20.051], [0.604, 10.437, 24.111], [0.607, 7.63, 24.171], [3.994, 9.23, 20.627], [6.197, 3.863, 18.537], [0.607, 9.067, 22.642], [0.636, 3.937, 20.484], [7.606, 3.823, 22.648], [0.5, 1.549, 17.595], [7.608, 7.631, 24.174], [4.107, 3.819, 22.645], [7.615, 6.263, 19.87], [1.656, 8.946, 16.966], [0.608, 2.378, 24.17], [9.355, 6.484, 23.749], [5.859, 2.705, 22.36], [4.601, 2.214, 15.384], [2.37, 6.688, 20.283], [5.857, 6.483, 23.749], [9.356, 2.707, 22.357], [0.605, 5.188, 24.117], [3.836, 3.505, 17.592], [5.827, 5.405, 19.968], [0.296, 2.414, 10.791], [2.356, 7.952, 22.356], [0.108, 7.748, 16.442], [7.606, 9.072, 22.646], [4.343, 4.764, 12.604], [0.696, 9.569, 14.662], [8.013, 7.299, 16.494], [1.956, 4.47, 15.142], [4.459, 7.344, 16.283], [7.512, 9.266, 20.451], [9.791, 1.043, 13.073], [9.502, 9.479, 14.0], [4.448, 6.756, 20.118], [4.105, 10.014, 13.7], [7.782, 2.554, 18.959], [2.84, 5.265, 13.668], [0.652, 10.098, 18.285], [2.512, 6.856, 16.514], [9.847, 4.79, 15.771], [2.248, 1.648, 13.58], [2.139, 5.468, 18.714], [4.57, 5.602, 11.235], [7.148, 8.562, 16.407], [1.701, 9.384, 9.636], [5.342, 3.808, 16.523], [6.645, 1.222, 19.773], [9.484, 1.445, 16.267], [6.962, 1.761, 16.996], [7.58, 1.399, 14.394], [0.401, 6.716, 20.513], [5.738, 9.777, 19.585], [8.595, 5.858, 13.744]]}, "run_times": ["melt and quench of 2 cells with the learned potential PET-MAD, 64 runs (172 atoms): 2,895 to 4,950 s each on 4 vCPUs (AMD EPYC, Intel Xeon).", "r²SCAN relaxation, 128 runs (172 atoms): 465 to 4,455 s each on 16 vCPUs (AMD EPYC, Intel Xeon).", "HSE06 single point, 4 runs (172 atoms): 569 to 924 s each on 16 vCPUs (AMD EPYC)."]}